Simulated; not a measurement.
{"series": "surface segregation, as the crystal changes (dopant: N; face: (111); cover: H)", "what_changes": "the crystal", "about": "These values are gathered from the members' own records, and the series may have further members that aren't given here. A pair of members is compared in the methods that have both. The methods disagree on it if two put it in opposite orders, each by more than any stated margin, and it's otherwise too close to tell if one is within that margin. Signs are counted likewise. A percentage is null where the mean size is within the margin. Agreement between methods doesn't show that they're right.", "quantities": [{"quantity": "the segregation energy from a deep layer to the lowest site in the outermost layer of the atoms that it replaces, with any cover left in place, in eV", "methods_and_checks": ["Plane-wave PAW DFT on slabs in the DFT code, with no zero-point terms. The structures were relaxed with r²SCAN+rVV10, and any other method is a single point on those. This sort of step missed our check against measurements. Against 6 measured segregation enthalpies on Si(001) and Ge(001), r²SCAN+rVV10 was off by 0.29 eV on average (53% of their mean size), and too low in 4. On the same structures the error was 0.30 eV (53%) in HSE06-D3(BJ), 0.26 eV (47%) in rev-vdW-DF2, 0.28 eV (51%) in RPBE. Of 9 differences over 0.3 eV between those cases, r²SCAN+rVV10 had the right sign in 8, and was off by 0.39 eV (72%) on average. The references are all one laboratory's, from growth that may not have reached equilibrium, and no compound was checked. RPBE has no dispersion term, so can put a state that dispersion binds, as it does a large adsorbed molecule, far too high. The methods' agreement is therefore also counted without it. "], "members": [{"member": "Ge", "r²SCAN+rVV10": -1.35, "HSE06-D3(BJ)": -1.5, "rev-vdW-DF2": -1.27, "RPBE": -1.39}, {"member": "Si", "note": "Its own record lists a doubt. The program warned of one of its states in rev-vdW-DF2.", "r²SCAN+rVV10": -0.81, "HSE06-D3(BJ)": -0.89}]}, {"quantity": "the segregation energy from a deep layer to the lowest site in the second outermost layer of the atoms that it replaces, with any cover left in place, in eV", "methods_and_checks": ["Plane-wave PAW DFT on slabs in the DFT code, with no zero-point terms. The structures were relaxed with r²SCAN+rVV10, and any other method is a single point on those. This sort of step missed our check against measurements. Against 6 measured segregation enthalpies on Si(001) and Ge(001), r²SCAN+rVV10 was off by 0.29 eV on average (53% of their mean size), and too low in 4. On the same structures the error was 0.30 eV (53%) in HSE06-D3(BJ), 0.26 eV (47%) in rev-vdW-DF2, 0.28 eV (51%) in RPBE. Of 9 differences over 0.3 eV between those cases, r²SCAN+rVV10 had the right sign in 8, and was off by 0.39 eV (72%) on average. The references are all one laboratory's, from growth that may not have reached equilibrium, and no compound was checked. RPBE has no dispersion term, so can put a state that dispersion binds, as it does a large adsorbed molecule, far too high. The methods' agreement is therefore also counted without it. "], "members": [{"member": "Ge", "r²SCAN+rVV10": -0.59, "HSE06-D3(BJ)": -0.69, "rev-vdW-DF2": -0.5, "RPBE": -0.45}, {"member": "Si", "note": "Its own record lists a doubt.", "r²SCAN+rVV10": -0.67, "HSE06-D3(BJ)": -0.68, "rev-vdW-DF2": -0.59, "RPBE": -0.58}], "agreement": {"margin": 0.03, "all methods but RPBE": {"on_each_member's_sign": {"agree": 2, "disagree": 0}, "on_each_pair's_order": {"agree": 0, "disagree": 0, "too_close_to_tell": 1}}, "all methods": {"on_each_member's_sign": {"agree": 2, "disagree": 0}, "on_each_pair's_order": {"agree": 0, "disagree": 0, "too_close_to_tell": 1}}, "HSE06-D3(BJ) against r²SCAN+rVV10": {"on_each_member's_sign": {"agree": 2, "disagree": 0}, "on_each_pair's_order": {"agree": 0, "disagree": 0, "too_close_to_tell": 1}, "mean_difference": -0.055, "mean_absolute_difference_as_percent_of_the_mean_size": 8.7, "mean_absolute_difference_in_changes_between_members_as_percent_of_their_mean_size": 112.5}, "rev-vdW-DF2 against r²SCAN+rVV10": {"on_each_member's_sign": {"agree": 2, "disagree": 0}, "on_each_pair's_order": {"agree": 1, "disagree": 0}, "mean_difference": 0.085, "mean_absolute_difference_as_percent_of_the_mean_size": 13.5, "mean_absolute_difference_in_changes_between_members_as_percent_of_their_mean_size": 12.5}, "RPBE against r²SCAN+rVV10": {"on_each_member's_sign": {"agree": 2, "disagree": 0}, "on_each_pair's_order": {"agree": 1, "disagree": 0}, "mean_difference": 0.115, "mean_absolute_difference_as_percent_of_the_mean_size": 18.3, "mean_absolute_difference_in_changes_between_members_as_percent_of_their_mean_size": 62.5}}}, {"quantity": "the segregation energy from a deep layer to a bare top site, whose covering atom goes to the gas as half a molecule, in eV", "methods_and_checks": ["Plane-wave PAW DFT on slabs in the DFT code, with no zero-point terms. The structures were relaxed with r²SCAN+rVV10, and any other method is a single point on those. This sort of step missed our check against measurements. Against 6 measured segregation enthalpies on Si(001) and Ge(001), r²SCAN+rVV10 was off by 0.29 eV on average (53% of their mean size), and too low in 4. On the same structures the error was 0.30 eV (53%) in HSE06-D3(BJ), 0.26 eV (47%) in rev-vdW-DF2, 0.28 eV (51%) in RPBE. Of 9 differences over 0.3 eV between those cases, r²SCAN+rVV10 had the right sign in 8, and was off by 0.39 eV (72%) on average. The references are all one laboratory's, from growth that may not have reached equilibrium, and no compound was checked. RPBE has no dispersion term, so can put a state that dispersion binds, as it does a large adsorbed molecule, far too high. The methods' agreement is therefore also counted without it. "], "members": [{"member": "Ge", "r²SCAN+rVV10": -0.8, "HSE06-D3(BJ)": -0.97, "rev-vdW-DF2": -0.77, "RPBE": -1.02}, {"member": "Si", "note": "Its own record lists a doubt.", "r²SCAN+rVV10": -1.0, "HSE06-D3(BJ)": -0.93, "rev-vdW-DF2": -1.09, "RPBE": -1.3}], "agreement": {"margin": 0.03, "all methods but RPBE": {"on_each_member's_sign": {"agree": 2, "disagree": 0}, "on_each_pair's_order": {"agree": 0, "disagree": 1}}, "all methods": {"on_each_member's_sign": {"agree": 2, "disagree": 0}, "on_each_pair's_order": {"agree": 0, "disagree": 1}}, "HSE06-D3(BJ) against r²SCAN+rVV10": {"on_each_member's_sign": {"agree": 2, "disagree": 0}, "on_each_pair's_order": {"agree": 0, "disagree": 1}, "mean_difference": -0.05, "mean_absolute_difference_as_percent_of_the_mean_size": 13.3, "mean_absolute_difference_in_changes_between_members_as_percent_of_their_mean_size": 120.0}, "rev-vdW-DF2 against r²SCAN+rVV10": {"on_each_member's_sign": {"agree": 2, "disagree": 0}, "on_each_pair's_order": {"agree": 1, "disagree": 0}, "mean_difference": -0.03, "mean_absolute_difference_as_percent_of_the_mean_size": 6.7, "mean_absolute_difference_in_changes_between_members_as_percent_of_their_mean_size": 60.0}, "RPBE against r²SCAN+rVV10": {"on_each_member's_sign": {"agree": 2, "disagree": 0}, "on_each_pair's_order": {"agree": 1, "disagree": 0}, "mean_difference": -0.26, "mean_absolute_difference_as_percent_of_the_mean_size": 28.9, "mean_absolute_difference_in_changes_between_members_as_percent_of_their_mean_size": 40.0}}}]}